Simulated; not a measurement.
{"formula": "Ti4TaIr5", "space_group": "P4/mmm", "property": "Bader charges", "method": {"name": "r²SCAN, with Bader's analysis of the density", "program": "our DFT code", "known_error": "In our tests on over 100 crystals, our DFT code's and VASP's mean charges of an element differed by 0.01 e in the median, and by about 0.3 e at most, in perchlorates, where our DFT code's match a calculation with all the electrons."}, "notes": ["Sites are numbered by element in the order of the structure's list, and are given only where an element's atoms differ by 0.05 e or more.", "A Bader charge is not an oxidation state: in a salt it's usually smaller, and in an alloy it also counts how the atoms share the space.", "Our own script averages the atoms' charges, and gives any maximum of the density on a bond between two like atoms of a non-metal or metalloid to those atoms.", "Electrons between the atoms, as in an electride, count as an atom's unless the density has a maximum there.", "The values leave out spin–orbit coupling."], "structure": {"cell": {"a": 2.916, "c": 17.699}, "sites": [["Ti", "2g", 0, 0, 0.2045], ["Ti", "2g", 0, 0, 0.4011], ["Ta", "1a", 0, 0, 0], ["Ir", "1d", 0.5, 0.5, 0.5], ["Ir", "2h", 0.5, 0.5, 0.11], ["Ir", "2h", 0.5, 0.5, 0.3005]], "relaxed_in": "r²SCAN", "starting_structure": "a calculated one from the Alexandria database"}, "values": {"mean_charges_e": {"Ti": 1.54, "Ta": 1.29, "Ir": -1.49}, "charges_of_unlike_sites_e": {"Ir1": -1.53, "Ir2": -1.43, "Ir3": -1.53}, "mean_basin_volumes_Å3": {"Ti": 8.8, "Ta": 13.3, "Ir": 20.4}}, "ground_state": {"method": "r²SCAN", "program": "our DFT code", "energy_above_hull_meV_per_atom": 33, "magnetic_order": "none"}, "run_times": {"this_property": ["Our DFT code, r²SCAN single point with Bader charges (10 atoms, 576 k-points): 25 s on 4 vCPUs (AMD EPYC)."]}}